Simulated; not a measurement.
{"property": "capture of carriers at a defect's level", "host": "zinc-blende GaAs", "formula": "GaAs", "space_group": "F-43m", "defect": "Si on a site of As next to a vacancy of As", "symbol": "Si_As–v_As", "level": "(0/-1)", "series": ["Capture at the levels of Si_As–v_As in zinc-blende GaAs", "Capture at the (0/-1) level of Si_As in zinc-blende GaAs, alone and with a neighbouring defect", "Capture at the (0/-1) level of v_As in zinc-blende GaAs, alone and with a neighbouring defect"], "method": "Every value is calculated by DFT, and not measured, in our plane-wave PAW DFT code. Each is under its method's name: the screened hybrid HSE06; DD-r²SCAN, which is r²SCAN with a share of 1/ε∞ = 0.086 of unscreened exact exchange; the middle-range hybrid HISS; or plain r²SCAN, whose gap is too narrow. The cell has 216 sites, on r²SCAN's lattice, with one mean-value k-point and smooth cutoffs centred on 300 eV (HSE06 and HISS) and 360 eV (DD-r²SCAN and r²SCAN). The defect's runs and the band edges take large frozen cores for As. Each charge's start came from a search of many sites, shapes and spins in r²SCAN and HSE06, on an earlier build. HSE06 relaxed those starts. To find two states that a downhill path joins, one charge's structure is then given the other charge and relaxed. Each method relaxed both states at those spins, and followed each along the line through the minima, with closed shells kept unpolarised. Lower electronic states were searched for at both minima's structures, and not at the other points. The points take a looser SCF tolerance than the default, which moved a test's energy by under 0.2 meV. Where the carrier leaves its orbital on the defect, the difference of the two curves is extended as a straight line. Levels have Kumagai and Oba's correction (Phys. Rev. B 89, 195205), and count from that method's own band edges. The ions beyond the cell are added, as a second vibration that a point charge displaces, to the relaxation energies, Huang–Rhys factors, light, barriers and cross-sections. Cross-sections follow Alkauskas, Yan and Van de Walle (Phys. Rev. B 90, 075202), on each method's anharmonic curves. All take HSE06's electron–phonon coupling with the bands within 26 meV of the edge, uncorrected for the cell's charge, and a point charge's Sommerfeld factor at HSE06's harmonic mean mass. That analysis is by our own code. There is no spin–orbit coupling, dispersion term, vibrational entropy or narrowing of the gap by vibrations.", "lab_check": {"result": "This kind missed most of the marks that were set before it was compared with measurements. Only its levels passed. The figures are HSE06's, mostly for Si, Ge and GaN, and no gate oxide or silicon nitride was checked.", "levels": "Passed in HSE06 and DD-r²SCAN, and missed in the other two. 55 of 57 were found, and missed by 0.13 eV on average (10% of the gap), and by up to 0.67. DD-r²SCAN's missed by 0.13, HISS's by 0.18 and r²SCAN's by 0.28. Differences within a host missed by 0.14 eV, which is 90% of their mean size, though those over 0.2 eV had the right sign in 93% of pairs. The only three in oxides (Ga₂O₃ and ZnO) were all about 0.4 eV too shallow (34 to 71% of their depth). HSE06's gaps of GaN and AlN are 8% too narrow, and the other hybrids' 5 to 16% too wide. Oxides' gaps may be further off.", "relaxation_energies": "Missed. 20 were too large by 0.17 eV on average (53% of the measured mean), as an offset and not a factor, and the other hybrids' were larger still. In GaN about 0.07 eV of that comes from how the measured ones are defined. Changes within a host were good to 28%, and those over 0.1 eV had the right sign in 96% of pairs. Ten phonon energies were 37% too low, largely as they leave out the ions beyond the cell.", "light": "Missed. All 16 energies were too low, by 0.45 eV on average (17%; DD-r²SCAN's missed by 12% and HISS's by 11%) and by up to 1.3 in ZnO, though changes over 0.2 eV within a host all had the right sign. Ten widths in GaN were within 11% on average, but their order was unreliable.", "cross_sections": "Missed badly. 30 of 44 got a value. The 16 that release under three times their relaxation energy were off by a median factor of 10, and by up to 10⁵. The other 14 were off by a median factor of about 6,000, and by up to 10¹⁰ or more, nearly all too low, as were all 7 at attractive centres.", "barriers": "Missed. The cross-sections' own had a value for only 11, which missed by 0.02 eV on average, or as much as their size. Of the 16 classical barriers on the curves, 8 were under 0.1 eV, and the rest were 0.12 to 2.3 eV. So a high barrier or a small cross-section here doesn't show that the real capture is slow."}, "known_error": "A random sample, of 69 levels of 25 defects, was repeated in HSE06 in a cell about twice as large, at one k-point. In gaps over 2 eV the levels moved by 0.3% of the gap on average, the relaxation energies by 1.5% of their mean and the barriers by 5% of theirs. In narrower gaps those were 1.3%, 7% and 27%, the last mostly in a few cases. Cross-sections typically moved under twofold, but at worst by over 10⁵ (in Ge). By the later, fuller set of those repeats, about one in nine distances between the minima, and one in seven Huang–Rhys factors, moved by 10% or more. Searching 26 crossings in all coordinates changed their barriers by about 20% of their mean, and lowered 5 by over 0.1 eV. In a small cell, VASP's HSE06 repeated 172 sums of the two relaxation energies to 0.3% of their mean in the wider gaps, and to 0.5% in the narrower. In one more it ended in another electronic state, and was 55% higher. A barrier that rests on an extended curve is rough. Searching 61 defects again, with three times the random moves, found a lower state at 7 of their 183 stable charges (4%).", "definitions": "Q is the mass-weighted distance along the straight line from the higher charge's minimum (x = 0) to the lower's (x = 1). A charge's relaxation energy is its energy at the other's structure above its own minimum. Its phonon energy is from the cell's curvature along Q about that minimum, and its Huang–Rhys factor counts the phonons in its relaxation. A barrier on the curves is the least classical energy at which the two states meet, with the carrier at its band's edge. Tunnelling or a crossing off the line can make a real activation energy far lower, and a repulsive centre's field adds to it. Marcus's is (released − λ)²/4λ, for the mean relaxation energy λ, where the two are within twofold. A capture is inverted if it releases more than the final charge's relaxation energy. Light's energies are vertical ones, between the level and that band's edge. They're given where they lie in the gap and both charges keep the carrier on the defect, and don't show that it glows. A width is at half height, for a Gaussian. It takes one vibration along the line for all those in the cell, and so is narrower than they would give wherever soft and stiff ones both take part. A cross-section is for direct capture by many phonons alone, into one final structure, and is the coefficient over √(3kT/m), with the density-of-states mass. It leaves out capture through excited or hydrogen-like states, other vibrations, Auger capture and light, so a real one can be far larger. The carrier is taken to be in its band, though many oxides trap holes by themselves. A host's atom between the sites, with an empty site beside it, has sometimes just swung aside by about 1 Å, with its bonds whole. A small v is a vacancy.", "notes_with_values_in_HSE06_unless_they_name_another_method": ["Some of these results are doubtful; see the notes after them."], "band_gap_eV": {"HSE06": 1.35, "DD-r²SCAN": 1.35, "HISS": 1.72, "r²SCAN": 0.96}, "level_above_valence_band_eV": {"HSE06": 1.11, "DD-r²SCAN": 1.06, "HISS": 1.35, "r²SCAN": 0.83}, "distance_between_the_minima_u½Å": {"HSE06": 5.45, "DD-r²SCAN": 5.32, "HISS": 4.97, "r²SCAN": 5.42}, "longest_move_of_an_atom_Å": {"HSE06": 0.6, "DD-r²SCAN": 0.58, "HISS": 0.54, "r²SCAN": 0.59}, "part_of_each_relaxation_energy_from_ions_beyond_the_cell_eV": 0.01, "states": [{"charge": 0, "net_spin_μB": 0, "structure_in_HSE06": "One Si lies on a 4-fold site of As, with 4 Ga at 2.35 to 2.41 Å. A 4-fold site of As is empty, 4.02 Å from the Si.", "relaxation_energy_eV": {"HSE06": 0.39, "DD-r²SCAN": 0.39, "HISS": 0.44, "r²SCAN": 0.35}, "phonon_energy_meV": {"HSE06": 11, "DD-r²SCAN": 12, "HISS": 13, "r²SCAN": 11}, "Huang_Rhys_factor": {"HSE06": 33.0, "DD-r²SCAN": 32.0, "HISS": 34.0, "r²SCAN": 30.0}}, {"charge": -1, "net_spin_μB": 1, "structure_in_HSE06": "One Si lies on a 4-fold site of As, with 4 Ga at 2.35 to 2.41 Å. A 4-fold site of As is empty, 4.03 Å from the Si. Of the host's other atoms, these have drawn together: Ga–Ga from 4.01 to 2.89 Å.", "relaxation_energy_eV": {"HSE06": 0.47, "DD-r²SCAN": 0.49, "HISS": 0.48, "r²SCAN": 0.46}, "phonon_energy_meV": {"HSE06": 12, "DD-r²SCAN": 13, "HISS": 14, "r²SCAN": 12}, "Huang_Rhys_factor": {"HSE06": 38.0, "DD-r²SCAN": 38.0, "HISS": 35.0, "r²SCAN": 37.0}}], "electron_capture": {"reaction": "Si_As–v_As(0) + e⁻ → Si_As–v_As(-1)", "centre": "neutral", "energy_released_eV": {"HSE06": 0.24, "DD-r²SCAN": 0.29, "HISS": 0.36, "r²SCAN": 0.12}, "barrier_on_the_curves_eV": {"HSE06": 0.03, "DD-r²SCAN": 0.02, "HISS": 0.01, "r²SCAN": 0.06}, "Marcus's_barrier_eV": {"HSE06": 0.02, "DD-r²SCAN": 0.01, "HISS": 0.01, "r²SCAN": 0.05}, "absorbed_light_that_frees_the_carrier_eV": {"HSE06": 0.63, "DD-r²SCAN": 0.67, "HISS": 0.8, "r²SCAN": 0.47}, "direct_multiphonon_cross_section_at_300_K_cm²": {"HSE06": 5.7e-16, "DD-r²SCAN": 8.6e-16, "HISS": 1.7e-15, "r²SCAN": 1.3e-16}, "its_range_among_the_hybrids_in_decades": 0.5, "in_HSE06": {"coupling_eV_per_u½Å": 0.007, "coupling_taken_at": "Si_As–v_As(-1)", "Sommerfeld_factor_at_300_K": 1.0, "coefficient_at_300_K_cm³_per_s": 2.7e-08, "cross_section_cm²": {"150 K": 3.5e-16, "450 K": 5.8e-16}, "its_activation_energy_near_300_K_eV": 0.01}}, "hole_capture": {"reaction": "Si_As–v_As(-1) + h⁺ → Si_As–v_As(0)", "centre": "attractive", "energy_released_eV": {"HSE06": 1.11, "DD-r²SCAN": 1.06, "HISS": 1.35, "r²SCAN": 0.83}, "barrier_rests_on_an_extended_curve_in": "HISS", "barrier_on_the_curves_eV": {"HSE06": "not found, as the level stops moving", "DD-r²SCAN": "not found, as the level stops moving", "HISS": 1.73, "r²SCAN": "not found, as the level stops moving"}, "Marcus's_barrier_eV": {"HSE06": 0.27, "DD-r²SCAN": 0.22, "HISS": 0.44, "r²SCAN": 0.11}, "emitted_light_eV": {"HSE06": 0.72, "DD-r²SCAN": 0.67, "HISS": 0.92, "r²SCAN": 0.48}, "its_width_at_0_K_eV": {"HSE06": 0.13, "DD-r²SCAN": 0.13, "HISS": 0.16, "r²SCAN": 0.12}, "doubts_on_the_cross_section": "An attractive centre often captures much faster through its hydrogen-like states.", "direct_multiphonon_cross_section_at_300_K_cm²": {"HISS": "under 1e-24"}, "in_HSE06": {"coupling_eV_per_u½Å": 0.01, "coupling_taken_at": "Si_As–v_As(0)", "Sommerfeld_factor_at_300_K": 4.5}}, "agreement_between_methods": {"the_level_lies": {"in the gap's upper half": "HSE06, DD-r²SCAN, HISS and r²SCAN"}, "the_electron's_capture_is": {"not inverted": "HSE06, DD-r²SCAN, HISS and r²SCAN"}, "the_hole's_capture_is": {"inverted": "HSE06, DD-r²SCAN, HISS and r²SCAN"}, "range_of_λ_among_the_hybrids_as_percent_of_its_mean": 6}, "atoms_in_HSE06": {"orbital_that_takes_the_carrier": "By Löwdin's projections at x = 0.4 and one k-point, which can make like atoms differ, it has 43% on Ga7 (mostly p), and 15% on the half of the atoms that is furthest from the defect.", "bonds_and_near_distances_that_change_most_Å_from_0_to_-1": ["Ga1–Ga7 4.106 → 3.558", "Ga7–Ga2 4.127 → 3.582", "Ga7–Ga3 4.664 → 4.158", "Ga1–Ga2 3.007 → 2.890", "As4–Ga7 2.402 → 2.493", "Ga7–As2 2.397 → 2.482", "Ga7–As3 2.404 → 2.489", "Ga1–As1 2.616 → 2.648", "As3–Ga8 2.487 → 2.456"], "shortest_distances_between_a_vacancy's_neighbours_Å": ["Ga–Ga 3.01 → 2.89 (4.01 in the perfect crystal)", "Ga–Ga 4.11 → 3.56 (4.01 in the perfect crystal)", "Ga–Ga 4.13 → 3.58 (4.01 in the perfect crystal)", "Ga–Ga 4.05 → 4.05 (4.01 in the perfect crystal)", "Ga–Ga 4.06 → 4.06 (4.01 in the perfect crystal)", "Ga–Ga 4.66 → 4.16 (4.01 in the perfect crystal)"], "columns": "atom | place at x = 0, in Å from the defect's middle | move to x = 1, in Å | moments at x = 0 and 1, in μB | Bader charges likewise", "nearest_atoms": ["Si1 | 1.42 -0.03 -1.42 | 0.02 -0.01 0.01 | 0.00 0.00 | -0.26 -0.26", "Ga1 | -2.76 1.07 2.45 | -0.01 -0.05 -0.03 | 0.00 0.05 | 0.51 0.53", "Ga2 | -2.77 -1.05 0.33 | 0.00 0.03 0.05 | 0.00 0.05 | 0.54 0.56", "Ga3 | 0.23 1.61 -0.25 | 0.02 -0.02 0.02 | 0.00 0.01 | 0.51 0.51", "Ga4 | -0.01 -1.36 -2.77 | 0.00 0.00 0.01 | 0.00 0.00 | 0.66 0.65", "Ga5 | 2.83 -1.33 -0.02 | -0.02 -0.04 0.03 | 0.00 0.00 | 0.65 0.66", "Ga6 | 2.78 1.43 -2.78 | 0.00 -0.01 0.01 | 0.00 0.00 | 0.65 0.64", "Ga7 | 0.25 -1.65 3.08 | -0.33 0.35 -0.35 | 0.00 0.36 | 0.75 0.52", "As1 | -1.48 2.69 4.07 | 0.00 -0.03 -0.01 | 0.00 0.00 | -0.78 -0.78", "As2 | 1.46 -2.84 1.39 | -0.04 0.04 0.06 | 0.00 0.06 | -0.80 -0.81", "As3 | 1.44 0.06 4.27 | -0.04 -0.06 -0.04 | 0.00 0.06 | -0.81 -0.81", "As4 | -1.46 -2.83 4.29 | 0.06 0.05 -0.05 | 0.00 0.06 | -0.81 -0.81", "Ga8 | 2.86 -1.41 5.70 | -0.03 0.01 -0.03 | 0.00 0.03 | 0.80 0.81"]}, "curves_in_HSE06": {"columns": "x | Q in u½Å | the cell's energy in eV above its own minimum, of Si_As–v_As(0) | of Si_As–v_As(-1). Brackets mark a point that the curve leaves out, as one charge's electrons are changing their state there or before it, and a dash one that wasn't obtained.", "points": ["-2.01 | -10.96 | 2.381 | –", "-1.51 | -8.22 | 1.320 | –", "-1.00 | -5.48 | 0.560 | –", "-0.50 | -2.74 | 0.130 | (0.657)", "0.00 | 0.00 | 0.000 | 0.458", "0.20 | 1.09 | 0.018 | 0.314", "0.40 | 2.18 | 0.068 | 0.184", "0.60 | 3.27 | 0.147 | 0.084", "0.80 | 4.36 | 0.250 | 0.021", "1.00 | 5.45 | 0.373 | 0.000", "1.50 | 8.19 | 0.773 | 0.132", "2.00 | 10.93 | 1.316 | 0.519", "2.51 | 13.68 | (2.036) | 1.159", "3.01 | 16.42 | (2.960) | 2.046"]}, "host_crystal": {"primitive_cell_Å": ["2.8340 -2.8341 0.0000", "-2.8340 0.0000 -2.8340", "2.8340 2.8341 0.0000"], "supercell_matrix": [[3, 6, 3], [3, 0, 3], [3, 0, -3]], "nearest_image_Å": 17, "means_over_directions_in_r²SCAN": {"optical_permittivity": 11.67, "static_permittivity": 13.6, "mean_longitudinal_optical_phonon_meV": 36}, "masses_of_one_band_and_valley_in_HSE06": {"electron": {"density_of_states": 0.061, "harmonic_mean": 0.061}, "hole": {"density_of_states": 0.58, "harmonic_mean": 0.13}}}, "notes_on_the_results": {"notes_with_values_in_HSE06_unless_they_name_another_method": ["Si_As–v_As(-1) is never the lowest charge (a negative U), by at least 0.07 eV: 0 and -2 are equal at 1.04 eV from the valence band's edge.", "In HSE06, DD-r²SCAN and r²SCAN the level stops moving along the line before it reaches the valence band. An excited state, which an extended curve may follow, or other motions could still take it there, so this doesn't show that holes are captured slowly.", "In this host bonds that should be equal can come out slightly unequal. "]}, "run_times": ["HSE06 relaxation and search for lower electronic states in our DFT code, 3 runs (215 atoms): 24 to 32 s each on one H100.", "HSE06 in our DFT code: both charges' relaxations, the points of both curves, and the searches for lower electronic states (215 atoms): 236 s on one H100.", "HSE06 relaxation of the perfect supercell, and band edges in the primitive cell, in our DFT code (216 atoms): 13 s on one H200.", "HSE06 electron–phonon couplings with the band edges in our DFT code (215 atoms): 174 s on one H100.", "DD-r²SCAN in our DFT code: both charges' relaxations, the points of both curves, and the searches for lower electronic states (215 atoms): 328 s on one H100.", "DD-r²SCAN relaxation of the perfect supercell, and band edges in the primitive cell, in our DFT code (216 atoms): 17 s on one H100.", "HISS in our DFT code: both charges' relaxations, the points of both curves, and the searches for lower electronic states (215 atoms): 289 s on one H100.", "HISS relaxation of the perfect supercell, and band edges in the primitive cell, in our DFT code (216 atoms): 24 s on one H100.", "r²SCAN in our DFT code: both charges' relaxations, the points of both curves, and the searches for lower electronic states (215 atoms): 2,091 s on 32 vCPUs (AMD EPYC 9755).", "r²SCAN relaxation of the perfect supercell, and band edges in the primitive cell, in our DFT code (216 atoms): 34 s on 32 vCPUs (AMD EPYC)."]}